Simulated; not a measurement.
{"formula": "Ti9O17", "space_group": "P-1", "property": "a calculation that gave no result", "of": {"calculation": "a swap", "settings": {"elements": "electronegative"}}, "method": {"name": "a swap, for the crystal as relaxed in r²SCAN+U (U = 1.4 eV on Ti)", "program": "dft"}, "notes": ["Those differ slightly, which adds to the error of any difference between the runs, and can by itself fail a check.", "The remaining notes are on the crystal's structure and ground state.", "r²SCAN+U can choose the wrong magnetic order, or give one to a crystal that really has none.", "A U can give moments to a compound with one d electron that really has none, as it does the metal SrVO₃, and VO₂, whose ions really pair."], "structure": {"cell": {"a": 5.552, "b": 7.138, "c": 14.78, "alpha": 96.51, "beta": 90.69, "gamma": 108.36}, "sites": [["Ti", "1a", 0, 0, 0], ["Ti", "1c", 0, 0.5, 0], ["Ti", "2i", 0.1576, 0.399, 0.7749], ["Ti", "2i", 0.1652, 0.9017, 0.7738], ["Ti", "2i", 0.252, 0.4093, 0.3385], ["Ti", "2i", 0.2609, 0.9103, 0.3436], ["Ti", "2i", 0.2964, 0.3107, 0.5418], ["Ti", "2i", 0.3032, 0.8104, 0.5451], ["Ti", "2i", 0.4192, 0.8027, 0.1174], ["Ti", "2i", 0.4274, 0.3, 0.1101], ["O", "2i", 0.0384, 0.8224, 0.4543], ["O", "2i", 0.0416, 0.1144, 0.7281], ["O", "2i", 0.0503, 0.6304, 0.1252], ["O", "2i", 0.0944, 0.7578, 0.6432], ["O", "2i", 0.1294, 0.2881, 0.0368], ["O", "2i", 0.1412, 0.6156, 0.3065], ["O", "2i", 0.1985, 0.2629, 0.2241], ["O", "2i", 0.2111, 0.0278, 0.8933], ["O", "2i", 0.2851, 0.686, 0.8049], ["O", "2i", 0.2948, 0.0157, 0.0788], ["O", "2i", 0.2924, 0.5317, 0.4772], ["O", "2i", 0.3481, 0.1882, 0.4051], ["O", "2i", 0.351, 0.6625, 0.987], ["O", "2i", 0.384, 0.449, 0.658], ["O", "2i", 0.4663, 0.1131, 0.5694], ["O", "2i", 0.4576, 0.413, 0.8439], ["O", "2i", 0.4885, 0.9487, 0.2495]], "relaxed_in": "r²SCAN+U (U = 1.4 eV on Ti)", "starting_structure": "a measured one from the Crystallography Open Database"}, "ground_state": {"method": "r²SCAN+U", "program": "dft", "energy_above_hull_meV_per_atom": 5, "magnetic_order": "antiferromagnetic"}, "notes_on_the_results": {"notes": ["It was stopped before it finished."]}, "run_times": {"this_calculation": ["Choice of a supercell, 2 runs: 1 s each on 16 vCPUs.", "The learned potential PET-OMat, relaxations of a supercell with an antisite pair, 2 runs (156 atoms): 29 min (245 defect positions) and 37 min (203 defect positions) on 16 vCPUs.", "r²SCAN+U relaxation in a fixed cell, 7 runs (156 atoms, 8 k-points, spin-polarised): from 26 min (45 steps) to 51 min (55 steps) on 32 vCPUs (AMD EPYC), summing to 4.5 h.", "r²SCAN+U relaxation in a fixed cell, 56 runs (156 atoms, 8 k-points, spin-polarised): from 8.0 min (7 steps) to 89 min (58 steps) on 16 vCPUs (AMD EPYC), summing to 48 h.", "r²SCAN+U relaxation in a fixed cell, 19 runs (156 atoms, 8 k-points, spin-polarised): from 21 min (2 steps) to 20 h (24 steps) on 32 vCPUs, summing to 66 h.", "r²SCAN+U relaxation in a fixed cell, with its SCF unconverged, 21 runs (156 atoms, 8 k-points, spin-polarised): from 28 min to 5.1 h (26 steps) on 32 vCPUs, summing to 34 h.", "r²SCAN+U single point, 29 runs (spin-polarised): from 53 s (52 atoms, 24 k-points) to 21 min (156 atoms, 8 k-points) on 16 vCPUs (AMD EPYC), summing to 3.2 h.", "r²SCAN+U single point, 3 runs (156 atoms, 8 k-points, spin-polarised): 3.8 to 8.1 min each on 32 vCPUs (AMD EPYC), summing to 16 min.", "r²SCAN+U relaxation in a fixed cell, unfinished (156 atoms, 8 k-points, spin-polarised): 5.0 h on 32 vCPUs (Intel Xeon).", "r²SCAN+U relaxation in a fixed cell, unconverged (156 atoms, 8 k-points, spin-polarised, 61 steps): 86 min on 16 vCPUs (AMD EPYC).", "r²SCAN+U relaxation in a fixed cell, out of memory, 12 runs (156 atoms, 8 k-points, spin-polarised): 16 to 26 s each on 32 vCPUs (AMD EPYC), summing to 3.8 min.", "r²SCAN+U single point, 180 runs (156 atoms, spin-polarised): from 5.7 min to 69 min (both of those: 8 k-points) on 32 vCPUs, summing to 37 h.", "r²SCAN+U single point, with its SCF unconverged, 2 runs (156 atoms, 8 k-points, spin-polarised): 24 to 31 min each on 32 vCPUs (AMD EPYC).", "r²SCAN+U relaxation in a fixed cell, 89 runs (156 atoms, 8 k-points, spin-polarised): from 5.2 min (2 steps) to 72 min (55 steps) on 16 vCPUs, summing to 33 h.", "r²SCAN+U relaxation in a fixed cell, 3 runs (156 atoms, 8 k-points, spin-polarised): from 8.4 min (9 steps) to 18 min (26 steps) on 32 vCPUs (AMD EPYC), summing to 43 min.", "r²SCAN+U single point, 86 runs (156 atoms, spin-polarised): from 2.9 min to 20 min (both of those: 8 k-points) on 16 vCPUs, summing to 7.8 h.", "r²SCAN+U single point, 3 runs (156 atoms, 8 k-points, spin-polarised): 2.6 to 12 min each on 32 vCPUs (AMD EPYC), summing to 18 min.", "Together these used 6299 vCPU-hours."]}}